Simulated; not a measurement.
{"formula": "YZn9In2", "space_group": "R-3m", "property": "relaxed structure and formation energy", "method": {"name": "r²SCAN", "program": "dft", "known_error": "On alloys and other crystals with few anions or none in our tests, it missed measured formation enthalpies by 0.05 eV per atom and volumes by 1.5% on average. Its competing phases and elements may have used any of our builds. Put on one zero, their energies agreed within 0.13 meV per atom in nine of ten, but about one magnetic run in fifty ended in another state."}, "notes": ["A learned potential took the relaxation's first steps, and DFT finished it. No distortion of lower symmetry was looked for, except any that an order of spins or orbitals brings, so the crystal may be unstable against one.", "The hull is built from a list of measured and predicted phases of these elements, in the same method. Most of those were relaxed by a learned potential and then loosely by DFT, which in a few left the potential's cell as it was.", "In our tests the cohesive energies of 22 transition metals missed by 0.4 eV per atom on average, and a compound carries its elements' errors in proportion.", "The states at the Fermi level are averaged over about 0.1 eV.", "A label such as Zn1 counts that element's sites, in the structure's order.", "The formation energy is relative to hcp Y (ferromagnetic in r²SCAN, unlike the real metal; the moments lower that metal by about 40 meV per Y atom), hcp Zn and tetragonal In.", "Our list of phases has no other structure of this formula, so none was compared."], "caution": "Some of these results are doubtful; see the notes after them.", "structure": {"cell": {"a": 5.355, "c": 24.735}, "sites": [["Y", "3a", 0, 0, 0], ["Zn", "3b", 0, 0, 0.5], ["Zn", "6c", 0, 0, 0.3319], ["Zn", "18h", 0.1658, 0.8342, 0.25], ["In", "6c", 0, 0, 0.1384]], "relaxed_in": "r²SCAN", "before_relaxation": {"source": "a calculated one from the Alexandria database", "space_group": "R-3m", "cell": {"a": 5.43, "c": 25.211}, "sites": [["Y", "3a", 0, 0, 0], ["Zn", "3b", 0, 0, 0.5], ["Zn", "6c", 0, 0, 0.3322], ["Zn", "18h", 0.1658, 0.8342, 0.2503], ["In", "6c", 0, 0, 0.1381]]}}, "values": {"formation_energy_eV_per_atom": -0.125, "energy_above_hull_meV_per_atom": 101, "cohesive_energy_eV_per_atom": 1.97, "band_gap_eV": 0.0, "states_at_fermi_level_per_eV_per_atom": 0.3, "unenhanced_sommerfeld_coefficient_mJ_per_K2_per_mol_of_atoms": 0.71, "density_g_per_cm3": 7.36, "volume_Å3_per_atom": 17.06, "magnetic_order": "none", "dimensions_of_bonding": 3, "is_polar": false, "nearest_neighbours_Å": {"Zn–Zn": 2.54, "Zn–In": 3.0, "Y–Zn": 3.09}, "neighbours": {"Y": "18 Zn (6 at 3.09 and 12 at 3.38 Å) and 2 In at 3.42 Å", "Zn1": "6 Zn at 2.58 Å and 6 In at 3.17 Å [icosahedron]", "Zn2": "9 Zn (3 at 2.54, 3 at 2.61 and 3 at 3.09 Å) and 3 Y at 3.09 Å", "Zn3": "7 Zn at 2.54 to 2.69 Å, 3 In (2 at 3.00 and 1 at 3.16 Å) and 2 Y at 3.38 Å [icosahedron]", "In": "12 Zn (6 at 3.00, 3 at 3.16 and 3 at 3.17 Å), 3 In at 3.39 Å and 1 Y at 3.42 Å"}, "lowest_mixture_of_other_formulas": [{"formula": "Y2Zn17", "space_group": "R-3m", "share_of_atoms": 0.633, "formation_energy_eV_per_atom": -0.283, "structure_is_from": "the Materials Project"}, {"formula": "YZn11", "space_group": "I4_1/amd", "share_of_atoms": 0.2, "formation_energy_eV_per_atom": -0.232, "structure_is_by_analogy": true}, {"formula": "In", "share_of_atoms": 0.167}], "energy_above_that_mixture_meV_per_atom": 101}, "notes_on_the_results": {"notes": ["In a separate calculation of its elastic constants at 0 K, a strain lowered the structure's energy, so it came out mechanically unstable. These values are for it undistorted.", "No lower state came from starting with parallel or opposed spins."]}, "run_times": {"relaxation_and_ground_state": ["The learned potential PET-MAD, first guess at the structure, which DFT may not use (12 atoms): 16 s on 4 vCPUs (Intel Xeon).", "r²SCAN single point, 7 runs (12 atoms): from 12 s (200 k-points, light settings) to 28 s (196 k-points, spin-polarised, light settings) on 4 vCPUs, summing to 2.1 min.", "r²SCAN single point, 3 runs (24 atoms, spin-polarised, light settings): from 10 s (98 k-points) to 18 s (100 k-points) on 16 vCPUs, summing to 45 s.", "r²SCAN relaxation, 2 runs (12 atoms): 8 s (196 k-points, 4 steps) and 21 s (500 k-points, 5 steps) on 16 vCPUs.", "r²SCAN single point with band energies (12 atoms, 256 k-points, bands at 150 k-points): 10 s on 16 vCPUs (AMD EPYC).", "Together these used 32 vCPU-minutes."]}}